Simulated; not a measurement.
{"formula": "Pb4Zr3TiO12", "space_group": "Cm", "property": "relaxed structure and formation energy", "method": {"name": "r²SCAN", "program": "dft", "known_error": "On oxides and halides in our tests, it missed measured formation enthalpies by 0.07 eV per atom and volumes by 1% on average. Its competing phases and elements may have used any of our builds. Put on one zero, their energies agreed within 0.13 meV per atom in nine of ten, but about one magnetic run in fifty ended in another state."}, "notes": ["A learned potential took the relaxation's first steps, and DFT finished it. No distortion of lower symmetry was looked for, except any that an order of spins or orbitals brings, so the crystal may be unstable against one.", "The values with spin–orbit coupling rest on a further run, with no atom moved. All the others leave it out. In our tests on four compounds of Pb, formation energies lay 0.12 eV per atom below measured enthalpies on average without the coupling, and 0.03 below with it.", "The hull is built from a list of measured and predicted phases of these elements, in the same method. Most of those were relaxed by a learned potential and then loosely by DFT, which in a few left the potential's cell as it was.", "In our tests the cohesive energies of 22 transition metals missed by 0.4 eV per atom on average, and a compound carries its elements' errors in proportion.", "Without spin–orbit coupling, which lowers free atoms of Tl, Pb, Bi and Po, the cohesive energy is too high.", "A label such as Pb1 counts that element's sites, in the structure's order.", "The formation energy is relative to fcc Pb, ω-Zr (lower in r²SCAN than its usual form), ω-Ti (lower in r²SCAN than its usual form) and O₂ molecules.", "In a wide-gap oxide of Ti, V, Nb, Ta, Mo or W, the gap in r²SCAN is typically 0 to 15% below the measured edge of absorption, by our tests.", "With spin–orbit coupling a gap in r²SCAN is usually too narrow, so it needn't be nearer the real one than the gap without."], "caution": "Some of these results are doubtful; see the notes after them.", "values": {"formation_energy_eV_per_atom": -2.66, "energy_above_hull_meV_per_atom": 34, "cohesive_energy_eV_per_atom": 6.02, "band_gap_eV": 3.36, "density_g_per_cm3": 7.82, "volume_Å3_per_atom": 14.25, "magnetic_order": "none", "formation_energy_with_spin_orbit_eV_per_atom": -2.598, "band_gap_with_spin_orbit_eV": 3.11, "dimensions_of_bonding": 3, "is_polar": true, "nearest_neighbours_Å": {"Ti–O": 1.81, "Zr–O": 2.02, "Pb–O": 2.38}, "neighbours": {"Pb1": "3 O (2 at 2.38 and 1 at 2.41 Å) [distorted PbO₃ trigonal pyramid]", "Pb2": "7 O (3 at 2.43 to 2.46 and 4 at 2.91 to 2.92 Å) [2 more O at 3.03 Å]", "Pb3": "9 O (3 at 2.41 to 2.46 and 6 at 2.82 to 3.07 Å) [2 more O at 3.44 to 3.47 Å]", "Zr1 and Zr2": "6 O at 2.02 to 2.28 Å [ZrO₆ octahedron, uneven bonds, angles 79 to 101°]", "Ti": "6 O (3 at 1.81 to 1.88, 2 at 2.13 and 1 at 2.40 Å) [TiO₆ octahedron, uneven bonds, angles 77 to 102°]", "O1": "2 Ti at 1.81 and 2.40 Å and 3 Pb (1 at 2.41 and 2 at 2.89 Å)", "O2 and O6": "2 Zr at 2.02 to 2.20 Å (164 to 167° apart) and 1 Pb at 2.43 to 2.46 Å", "O3": "2 Zr at 2.02 and 2.15 Å (165° apart) and 3 Pb (1 at 2.43, 1 at 2.96 and 1 at 3.03 Å)", "O4": "1 Zr at 2.05 Å, 1 Ti at 2.13 Å and 2 Pb at 2.38 and 2.82 Å", "O5": "1 Ti at 1.88 Å, 1 Zr at 2.28 Å and 2 Pb at 2.41 and 2.91 Å", "O7": "2 Zr at 2.02 and 2.19 Å (166° apart) and 2 Pb at 2.46 and 2.92 Å"}, "shortest_distances_of_other_pairs_Å": {"Pb–Ti": 3.28, "Pb–Zr": 3.3, "Pb–Pb": 3.98}, "lowest_mixture_of_other_formulas": [{"formula": "ZrO2", "space_group": "P2_1/c", "share_of_atoms": 0.45, "formation_energy_eV_per_atom": -3.742, "structure_is_from": "the Materials Project"}, {"formula": "PbO", "space_group": "P4/nmm", "share_of_atoms": 0.3, "formation_energy_eV_per_atom": -1.248, "structure_is_from": "the Materials Project"}, {"formula": "PbTiO3", "space_group": "P4mm", "share_of_atoms": 0.25, "formation_energy_eV_per_atom": -2.544, "structure_is_from": "the Materials Project"}], "energy_above_that_mixture_meV_per_atom": 34}, "structure": {"cell": {"a": 11.717, "b": 11.62, "c": 4.187, "beta": 91.04}, "sites": [["Pb", "2a", 0, 0, 0], ["Pb", "2a", 0.4882, 0, 0.0007], ["Pb", "4b", 0.2388, 0.2431, 0.9941], ["Zr", "2a", 0.7169, 0, 0.5518], ["Zr", "4b", 0.4684, 0.2524, 0.5506], ["Ti", "2a", 0.2217, 0, 0.5313], ["O", "2a", 0.2031, 0, 0.1003], ["O", "2a", 0.697, 0, 0.0725], ["O", "4b", 0.0772, 0.3811, 0.5991], ["O", "4b", 0.085, 0.1171, 0.6028], ["O", "4b", 0.324, 0.1224, 0.5955], ["O", "4b", 0.3277, 0.3656, 0.5997], ["O", "4b", 0.4475, 0.2468, 0.0699]], "relaxed_in": "r²SCAN", "before_relaxation": {"source": "a calculated one from the Open Quantum Materials Database", "space_group": "Cm", "cell": {"a": 11.729, "b": 11.639, "c": 4.185, "beta": 90.88}, "sites": [["Pb", "2a", 0, 0, 0], ["Pb", "2a", 0.4875, 0, 0.0011], ["Pb", "4b", 0.238, 0.2425, 0.9931], ["Zr", "2a", 0.7186, 0, 0.5467], ["Zr", "4b", 0.4701, 0.2525, 0.5445], ["Ti", "2a", 0.2226, 0, 0.5261], ["O", "2a", 0.2054, 0, 0.0855], ["O", "2a", 0.6988, 0, 0.0649], ["O", "4b", 0.079, 0.3813, 0.5924], ["O", "4b", 0.0876, 0.1167, 0.5928], ["O", "4b", 0.3264, 0.1227, 0.5861], ["O", "4b", 0.3296, 0.3652, 0.5933], ["O", "4b", 0.4493, 0.2465, 0.0613]]}}, "notes_on_the_results": {"notes": ["Through its 3 O, Pb1 shares a face with 1 Ti, edges with 2 Pb, and corners with 2 Zr and 1 Ti. Through its 7 O, Pb2 shares faces with 3 Zr, edges with 4 Pb and 1 Ti, and corners with 2 Pb and 3 Zr. Through its 9 O, Pb3 shares faces with 3 Zr and 1 Ti, edges with 5 Pb, 2 Zr and 1 Ti, and corners with 3 Pb. Through its 6 O, Zr1 shares faces with 3 Pb, edges with 2 Pb, and corners with 1 Pb and 6 Zr (Zr–O–Zr 164 to 167°). Through its 6 O, Zr2 shares faces with 3 Pb, an edge with 1 Pb, and corners with 2 Pb, 4 Zr (Zr–O–Zr 164 to 166°) and 2 Ti. Through its 6 O, Ti shares faces with 3 Pb, edges with 3 Pb, and corners with 1 Pb, 4 Zr and 2 Ti (Ti–O–Ti 168°).", "Another structure of this formula, one from the Materials Project in space group Pm, lies 3 meV per atom below the crystal, which counts as a tie, and has nearly the same volume.", "No moments survive from a start with parallel spins.", "Whether the band gap is direct is left open, since the calculated cell is nearly 4 copies of a smaller one, whose bands it folds together."]}, "run_times": {"relaxation_and_ground_state": ["The learned potential PET-MAD, first guess at the structure, which DFT may not use (20 atoms): 14 s on 4 vCPUs (AMD EPYC).", "r²SCAN single point, 2 runs (20 atoms): 14 s (24 k-points) and 28 s (40 k-points, spin-polarised) on 4 vCPUs (AMD EPYC).", "r²SCAN single point (20 atoms, 135 k-points): 13 s on 16 vCPUs (AMD EPYC).", "r²SCAN relaxation (20 atoms, 40 k-points, 6 steps): 13 s on 16 vCPUs (AMD EPYC).", "r²SCAN single point with band energies (20 atoms, 40 k-points, bands at 76 k-points): 12 s on 16 vCPUs (AMD EPYC).", "r²SCAN single point with band energies (20 atoms, 40 k-points, bands at 5 k-points): 20 s on 4 vCPUs (Intel Xeon).", "r²SCAN+SOC single point with band energies, 2 runs (20 atoms, 24 k-points): 21 s (bands at 10 k-points) and 26 s (with a search for the band edges over many further k-points) on 16 vCPUs (AMD EPYC).", "Together these used 28 vCPU-minutes."]}}